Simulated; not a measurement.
{"formula": "PaS2Br2", "space_group": "C2/m", "property": "refractive index and optical absorption", "method": {"name": "r²SCAN+rVV10 by independent particles, moved to HSE06's gap, without excitons, local fields, phonons or spin–orbit coupling", "program": "dft", "known_error": "We have no test on magnets, and in our tests on 54 other crystals with direct gaps over 1.2 eV, it missed the refractive index measured below the gap by 3% on average."}, "notes": ["Spin–orbit coupling, which is left out, splits a partly filled f shell, and may change the gap and this spectrum markedly.", "The onsets share the error of HSE06's gap. We have no test on such magnets, and in our tests on four magnetic dioxides of actinides HSE06 missed the measured gap by 0.3 eV on average.", "Coordinates of k are in the reciprocal axes of the conventional cell.", "The remaining notes are on the crystal's structure and ground state.", "Few compounds of Pa have been made, so a missing competing phase is likelier than usual.", "A partly filled 5f shell has several states in r²SCAN, and a calculation can end in one that is up to 0.1 eV per atom above the lowest, with another gap and another ranking of the magnetic orders.", "r²SCAN puts the filled 5f levels of protactinium too high and the empty ones too low, so the real gap may be much wider than r²SCAN's, as it was by 1.5 to 2 eV in our tests of three dioxides.", "The ground state's two gaps alone don't show whether spin–orbit coupling has inverted the bands.", "r²SCAN+rVV10 can choose the wrong magnetic order, or give one to a crystal that really has none."], "caution": "Some of these results are doubtful; see the notes after them.", "structure": {"cell": {"a": 7.079, "b": 12.754, "c": 7.062, "beta": 111.53}, "sites": [["Pa", "4g", 0, 0.1406, 0], ["S", "4i", 0.1432, 0, 0.3204], ["S", "4i", 0.3191, 0, 0.1416], ["Br", "8j", 0.2648, 0.3009, 0.2519]], "relaxed_in": "r²SCAN+rVV10", "starting_structure": "a calculated one from the Alexandria database"}, "values": {"refractive_index_at_long_wavelengths": 2.2, "electronic_permittivity": 4.85, "refractive_index_at_589_nm": 2.71, "refractive_index_at_589_nm_by_polarisation": {"nearly perpendicular to the ab plane": 2.11, "at 10° from a": 2.32, "at 8° from b": 3.71}, "birefringence_at_long_wavelengths": 0.373, "birefringence_at_589_nm": 1.6, "abbe_number": null, "onset_of_direct_absorption_at_1_per_μm_eV": 1.9, "onset_above_band_gap_eV": 0.04, "onset_of_direct_absorption_at_10_per_μm_eV": 2.16, "direct_absorption_at_589_nm_per_μm": 4.3, "efficiency_of_an_ideal_solar_cell_0.5_μm_thick_by_direct_absorption_percent": 24.2}, "ground_state": {"method": "r²SCAN+rVV10", "program": "dft", "energy_above_hull_meV_per_atom": 61, "magnetic_order": "ferromagnetic", "kind_of_order_is_decided_in_this_method": false}, "notes_on_the_results": {"notes": ["Every transition is moved up by 1.62 eV, which makes the least direct gap 1.86 eV, as in HSE06. That is also its band gap.", "The transition across r²SCAN+rVV10's least direct gap, at the zone-boundary point k = (0.5, 0.5, −0.5), is forbidden or nearly so: its Kane energy 2|p|²/m is under 0.01 eV. No transition at that point up to 3.0 eV higher has a mean Kane energy of 1 eV.", "Some polarisation reaches 1 per μm at 1.87 eV, and at 2.88 eV all of them do, a spread of 1.00 eV. The first polarisation lies at 30° from b and the last nearly perpendicular to the ab plane, 86° apart.", "Up to 9 eV, the mean ε₂, smoothed by 0.1 eV, has peaks of 3.6 at 2.2 eV, 3.8 at 6.2 eV and 6.9 at 8.1 eV.", "Light of 589 nm lies above the direct gap, so the index there is the real part of a complex one, which we haven't tested and which can change fast with the wavelength. The mean index doesn't rise from 656 nm to 486, where it is 2.54 and 2.09, so it has no Abbe number.", "The mean indices, the absorption, its onsets and the efficiency are from n and k averaged over the three principal polarisations, whose permittivities are the eigenvalues of the complex tensor. The electronic permittivity is the mean of those eigenvalues in the static limit, and so needn't be the mean index squared. At 589 nm the three polarisations have indices of 2.11, 2.34 and 3.70, and coefficients 4πk/λ of 0.42, 2.9 and 9.7 per μm. The principal polarisations aren't all linear here, so their indices differ from those of linear ones, which give the birefringence. The onsets that are given for single polarisations are for linear ones, which needn't be these. Where the polarisations differ much, a real film or powder can be far from their mean, depending on its grains' size and orientation.", "Sunlight (AM1.5G) offers 17.9 mA/cm² above the band gap of 1.86 eV, of which a film 500 nm thick on a mirror, with no reflection at its front, absorbs 16.8. With only the radiative loss of a perfect absorber with that gap, a film's efficiency would be 24.2%. That is as uncertain as the absorption near the edge.", "The shift exceeds the gap that it corrects, so the strength of the absorption near the edge is uncertain. Where that absorption is strong, the index is uncertain too, even at long wavelengths. In a magnet one shift for all transitions is crude, and those within an ion's own shell, which colour many such crystals, are missing. Its magnetic order, with its orbitals, has less symmetry than the given structure, and so adds to any difference between polarisations. Domains, or warmth, would average that part out. Local fields would lower the index and the absorption most for light polarised perpendicular to its layers. In our tests on four layered semiconductors, that index less the one within the layers was 0.2 to 0.6 too high, so a large birefringence may be half the real one, and a small one many times too small or of the wrong sign. With Pa, spin–orbit coupling could lower the edge by anything from almost nothing to about 1.2 eV, and no value from this spectrum is corrected for that. If p, d or f levels of Pa form a band edge, spin–orbit coupling mixes them, which can brighten a weak or forbidden transition, though not one that parity forbids, and can shrink the spread between polarisations. r²SCAN+rVV10 misplaces the f levels of Pa, so the transitions from or to them are unreliable.", "The remaining notes are on the crystal's structure and ground state.", "The crystal's relaxation moved far from the starting structure.", "The ground state's moments on protactinium are the spins alone, without the orbital moments that spin–orbit coupling brings. The real moments on protactinium, and their order, may be quite different, or they may vanish.", "The magnetic order is undecided, since the lowest states are too close to rank with confidence.", "The gap depends on the order: in r²SCAN+rVV10 and on the same k-points, another state, with opposed spins and no net moment, has a gap that is 0.18 eV wider.", "A distortion to a lower symmetry strains the crystal by up to 0.4% and shifts atoms by up to 0.03 Å, which is averaged out in the structure that is given."]}, "run_times": {"this_property": ["HSE06 single point with band energies, 2 runs (10 atoms, 3×3×3 k-mesh, bands at 7 k-points, spin-polarised): 9.1 to 23 min each on 16 vCPUs (Intel Xeon).", "PBEsol+U single point, 3 runs (10 atoms, 8 k-points, spin-polarised): 16 to 89 s each on 4 vCPUs (Intel Xeon), summing to 2.2 min.", "PBEsol+U search for the lowest filling of the orbitals (10 atoms, 8 k-points, spin-polarised, light settings): 87 s on 4 vCPUs (Intel Xeon).", "r²SCAN+rVV10 single point with independent-particle optics, 2 runs (10 atoms, 150 k-points, spin-polarised): 81 s (1 k-point for the optics, 38 empty bands) and 21 min (77 empty bands, k·p interpolation between the k-points) on 16 vCPUs (Intel Xeon).", "Together these used 15 vCPU-hours."]}}